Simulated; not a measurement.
{"material": "amorphous SiO₂/largely crystalline HfO₂ with an oxide layer of 75% Sc and 25% Zr", "family": "dipole layers between amorphous silica and largely crystalline hafnia", "design": {"dopant": "Sc", "codopant": "Zr", "share": 25}, "added_cations_1e14_per_cm2": {"Sc": 5.44, "Zr": 1.81}, "method": "Learned potentials made this structure. NEP89 quenched the two films, and PET-MAD relaxed them, and then, with every mass set to 25 u, melted the middle of the stack at 5000 K, held it at 3200 K for 4.5 ps, cooled it to 1400 K in 9 ps and then to 100 K, and relaxed it. r²SCAN at 500 eV (PAW, Γ point, dipole correction) then relaxed it for up to 12 steps, towards 0.12 eV/Å. Atoms tagged 0 stayed where the potentials put them, and those tagged 2 moved as one body. The undoped stacks' and crystalline oxides' values were calculated beforehand in the DFT code, with the same PAW files. A threshold shift is the vacuum step of a blank, which is the same stack with a layer of HfO₂, less this stack's.", "check_against_measurements": "This method missed its check: for six elements, differences between mean shifts were 0.32 V off, where 0.25 was allowed and predicting no change gives 0.44. That supports a large change's direction, and not its size. The other quantities are unchecked. Measured with Sc alone, in other stacks: −0.05 V for a whole film of its oxide, with fixed charge taken out (Adachi et al., ECS Transactions 11(4), 157, 2007). No measured shift was compared for Zr.", "limits": "There is no silicon channel, gate metal or fixed charge, and the layer was put at the interface by hand. The potentials have no explicit long-range electrostatics. PET-MAD's energies favour large dipoles more than r²SCAN's do, so it probably exaggerates differences between layers. The slab's free faces can set its gap. The melt's height is fixed by an assumed volume for each oxide, which the added thickness mostly repeats.", "note": "This is one small glass. Its step scatters from glass to glass by 0.6 to 1.2 V, depending on the layer, so only the mean of many is a prediction. A state's shares are as the DFT code divides it among the atoms, and another division would give other shares.", "zero_of_the_shifts": "The blank only adds HfO₂ to HfO₂, which should shift nothing, yet its vacuum step lies 0.26 ± 0.05 V from that of the stack with no layer, for an unknown cause. So the zero of these shifts is unsure by about that much, and those from the blank were mostly more negative than the measured ones. This layer's mean shift is negative from the blank and positive from the stack with no layer, so the calculation doesn't show which way it moves a threshold.", "threshold_shift_of_all_cells_V": {"mean": -0.124, "standard_error": 0.065, "cells": 127, "mean_from_the_stack_with_no_layer": 0.14}, "r2SCAN": {"vacuum_step_hafnia_less_silica_eV": -1.33, "slab_gap_eV": 4.257, "highest_filled_state_shares": {"O": 0.95, "Si": 0.01, "Hf": 0.01, "Sc": 0.02, "Zr": 0.01}, "lowest_empty_state_shares": {"O": 0.31, "Si": 0.03, "Hf": 0.03, "Sc": 0.04, "Zr": 0.58}, "threshold_shift_V": -0.171, "largest_force_left_eV_per_angstrom": 0.345, "dopants": {"Sc": {"effective_coordination_number": 4.83, "oxygen_bond_angstrom": 2.086, "share_of_its_oxygens_on_Si": 0.61, "share_of_its_oxygens_on_Hf": 0.39}, "Zr": {"effective_coordination_number": 5.1, "oxygen_bond_angstrom": 2.11, "share_of_its_oxygens_on_Si": 0.75, "share_of_its_oxygens_on_Hf": 0.25}}, "Si_O_Si_bridges": 38, "oxygens_on_one_Si": 21, "O_O_bonds": 0}, "structure_from_the_learned_potentials": {"cell_angstrom": [10.5, 10.5, 29.0], "elements": "O Si O O O O Si O O O Si O O O Si O O Si O Si O Si O O O Si O Si Si O Si Si O O O O Si O O O O O Si O O O O O Si Si Si Si O O O O O O O O Si O O Si Si Si O O Si O Si O O Hf O Hf Hf Hf Hf O Hf O Hf Hf O O Hf O Hf O Hf O Hf O O Hf O O O Hf O Hf O O O O O O O O O O Hf O O O O O O O O O O O Hf Hf Hf O Hf O O Hf O O O O Hf O Hf O Hf O O O O O O O O Sc O O Sc O O O O Sc Sc O Zr Sc Sc O Zr", "tags": "010100001001101001000101011101000010001111011110110101011011111010010011112211221221121212112222111112212221122121222111122212211112121112222121111111111111111111111", "positions_angstrom": [[2.121, 7.28, 5.364], [6.594, 8.478, 10.078], [10.264, 1.556, 8.099], [1.831, 6.894, 12.515], [2.691, 8.242, 7.854], [8.355, 8.876, 6.919], [4.831, 10.38, 6.248], [0.05, 10.174, 6.139], [4.902, 9.307, 14.603], [6.27, 8.581, 8.487], [0.687, 0.964, 6.876], [1.447, 7.4, 10.029], [1.477, 2.395, 9.994], [10.127, 7.461, 5.735], [0.611, 7.094, 11.364], [0.096, 8.623, 8.151], [5.405, 4.219, 6.514], [5.304, 5.777, 10.339], [1.073, 3.748, 7.704], [0.381, 2.865, 8.858], [3.674, 9.359, 5.67], [9.809, 4.306, 11.227], [3.021, 3.514, 5.841], [6.436, 6.934, 10.565], [0.8, 4.905, 5.38], [7.85, 2.946, 13.046], [3.334, 8.958, 11.975], [2.786, 2.516, 15.934], [0.868, 6.426, 5.948], [5.486, 4.393, 11.147], [1.425, 3.586, 6.129], [3.498, 0.993, 8.471], [4.831, 1.484, 5.774], [4.603, 10.494, 7.84], [8.046, 8.989, 10.603], [6.742, 6.724, 6.757], [9.913, 8.779, 6.689], [4.023, 2.496, 8.073], [3.476, 0.528, 10.037], [3.132, 3.102, 12.013], [8.762, 10.222, 13.031], [8.428, 4.121, 12.042], [6.857, 8.356, 7.001], [3.916, 6.508, 10.856], [9.449, 1.537, 18.091], [9.755, 3.683, 9.711], [6.887, 1.964, 12.171], [1.055, 6.288, 7.567], [3.459, 7.294, 12.186], [4.638, 7.617, 14.927], [1.317, 7.613, 8.457], [9.464, 9.584, 16.263], [0.813, 2.128, 5.726], [10.239, 8.337, 11.864], [2.126, 0.716, 7.618], [1.381, 3.225, 15.543], [1.308, 1.211, 12.519], [6.137, 9.443, 6.005], [2.941, 1.069, 15.23], [10.116, 5.886, 11.087], [4.202, 10.221, 11.262], [0.55, 3.666, 12.031], [9.838, 9.441, 17.852], [5.452, 5.758, 7.128], [8.73, 8.897, 12.086], [3.242, 7.932, 6.336], [4.287, 6.706, 6.521], [5.537, 9.476, 10.783], [4.372, 2.923, 6.53], [5.309, 5.519, 8.734], [1.666, 2.533, 11.649], [7.817, 7.941, 13.037], [2.564, 9.997, 18.03], [7.466, 1.091, 17.681], [2.549, 3.478, 21.615], [4.3, 4.892, 22.1], [4.111, 5.993, 18.031], [9.502, 3.12, 19.445], [4.299, 10.139, 22.114], [6.054, 6.004, 21.82], [6.111, 8.779, 19.546], [9.548, 3.474, 21.619], [0.799, 4.89, 22.1], [2.508, 8.556, 19.498], [4.284, 4.709, 19.941], [2.549, 0.752, 21.818], [9.43, 8.354, 19.525], [4.298, 8.766, 23.586], [0.757, 0.591, 18.163], [7.795, 3.517, 23.573], [4.204, 0.723, 18.371], [0.881, 6.038, 16.229], [9.55, 2.224, 23.202], [2.548, 8.726, 21.63], [4.296, 3.52, 23.571], [0.8, 10.138, 22.114], [7.885, 9.808, 19.983], [9.093, 2.407, 13.909], [0.886, 2.101, 19.539], [0.833, 5.948, 18.322], [5.972, 4.783, 17.884], [7.801, 4.89, 22.104], [0.799, 6.324, 23.631], [5.615, 2.201, 17.732], [4.3, 1.081, 23.631], [6.046, 3.48, 21.616], [6.047, 8.727, 21.631], [0.794, 4.609, 19.97], [4.521, 7.497, 19.318], [0.8, 1.08, 23.632], [0.802, 3.518, 23.571], [9.772, 4.318, 17.816], [2.55, 7.471, 23.21], [4.198, 2.133, 19.792], [7.805, 6.324, 23.634], [9.549, 0.747, 21.823], [6.051, 0.752, 21.82], [4.471, 6.903, 13.383], [2.914, 8.011, 14.956], [0.015, 0.285, 15.952], [0.763, 9.929, 19.896], [9.551, 6.002, 21.816], [9.548, 8.724, 21.629], [4.299, 6.325, 23.63], [5.936, 3.408, 19.49], [7.798, 10.138, 22.116], [6.05, 2.228, 23.201], [2.634, 2.035, 17.592], [2.52, 3.344, 19.501], [7.852, 4.607, 19.872], [7.917, 10.091, 16.104], [2.55, 2.228, 23.2], [4.244, 9.942, 20.003], [2.548, 6.004, 21.815], [7.534, 2.358, 16.197], [2.561, 4.663, 18.006], [6.194, 3.729, 16.023], [7.8, 1.079, 23.636], [9.551, 7.47, 23.21], [0.8, 8.765, 23.586], [6.051, 7.473, 23.211], [7.46, 7.392, 19.155], [7.795, 8.764, 23.587], [2.44, 7.198, 18.017], [5.924, 10.145, 18.015], [9.562, 6.876, 18.103], [4.546, 6.532, 16.191], [9.542, 8.178, 15.444], [7.842, 5.168, 15.984], [7.993, 5.672, 18.087], [4.402, 0.757, 12.477], [6.434, 7.575, 15.089], [6.904, 9.362, 14.373], [6.511, 3.643, 13.911], [0.778, 7.403, 19.844], [10.033, 5.905, 14.129], [4.187, 3.347, 15.673], [10.379, 0.736, 13.836], [8.21, 6.641, 14.621], [1.022, 9.394, 14.03], [0.956, 7.435, 14.663], [10.319, 4.437, 15.615], [2.959, 10.032, 14.044], [7.56, 2.16, 19.465], [5.083, 2.885, 12.397]]}, "structure_after_r2SCAN": {"cell_angstrom": [10.5, 10.5, 29.0], "elements": "O Si O O O O Si O O O Si O O O Si O O Si O Si O Si O O O Si O Si Si O Si Si O O O O Si O O O O O Si O O O O O Si Si Si Si O O O O O O O O Si O O Si Si Si O O Si O Si O O Hf O Hf Hf Hf Hf O Hf O Hf Hf O O Hf O Hf O Hf O Hf O O Hf O O O Hf O Hf O O O O O O O O O O Hf O O O O O O O O O O O Hf Hf Hf O Hf O O Hf O O O O Hf O Hf O Hf O O O O O O O O Sc O O Sc O O O O Sc Sc O Zr Sc Sc O Zr", "tags": "010100001001101001000101011101000010001111011110110101011011111010010011112211221221121212112222111112212221122121222111122212211112121112222121111111111111111111111", "positions_angstrom": [[2.121, 7.28, 5.364], [6.594, 8.544, 10.066], [10.264, 1.556, 8.099], [1.744, 7.005, 12.428], [2.691, 8.242, 7.854], [8.355, 8.876, 6.919], [4.831, 10.38, 6.248], [0.05, 10.174, 6.139], [4.54, 9.675, 14.52], [6.27, 8.581, 8.487], [0.687, 0.964, 6.876], [1.36, 7.426, 10.027], [1.512, 2.455, 9.954], [10.127, 7.461, 5.735], [0.482, 7.112, 11.329], [0.096, 8.623, 8.151], [5.405, 4.219, 6.514], [5.261, 5.857, 10.332], [1.073, 3.748, 7.704], [0.381, 2.865, 8.858], [3.674, 9.359, 5.67], [9.697, 4.255, 11.144], [3.021, 3.514, 5.841], [6.413, 7.011, 10.597], [0.8, 4.905, 5.38], [7.713, 3.311, 13.174], [3.224, 9.113, 11.825], [2.613, 2.931, 15.47], [0.868, 6.426, 5.948], [5.385, 4.504, 11.202], [1.425, 3.586, 6.129], [3.498, 0.993, 8.471], [4.831, 1.484, 5.774], [4.603, 10.494, 7.84], [8.083, 9.124, 10.378], [6.742, 6.724, 6.757], [9.913, 8.779, 6.689], [4.023, 2.496, 8.073], [3.461, 0.599, 10.024], [3.03, 3.377, 11.974], [9.15, 10.826, 12.312], [8.255, 4.042, 11.802], [6.857, 8.356, 7.001], [3.853, 6.639, 10.734], [9.114, 2.076, 17.729], [9.718, 3.678, 9.626], [6.71, 2.059, 12.847], [1.055, 6.288, 7.567], [3.342, 7.456, 12.031], [4.421, 7.973, 14.704], [1.317, 7.613, 8.457], [9.156, 10.066, 15.893], [0.813, 2.128, 5.726], [10.109, 8.355, 11.848], [2.126, 0.716, 7.618], [1.227, 3.608, 15.016], [1.541, 1.277, 12.442], [6.137, 9.443, 6.005], [2.823, 1.408, 15.022], [10.101, 5.82, 11.052], [4.21, 10.329, 11.227], [0.347, 3.487, 12.004], [9.42, 9.984, 17.508], [5.452, 5.758, 7.128], [8.79, 9.348, 11.836], [3.242, 7.932, 6.336], [4.287, 6.706, 6.521], [5.562, 9.561, 10.814], [4.372, 2.923, 6.53], [5.309, 5.519, 8.734], [1.681, 2.626, 11.573], [7.709, 8.763, 12.91], [2.212, 10.571, 17.663], [7.152, 1.638, 17.302], [2.214, 4.031, 21.229], [3.965, 5.445, 21.715], [3.798, 6.514, 17.775], [9.198, 3.666, 19.058], [3.964, 10.692, 21.728], [5.719, 6.557, 21.435], [5.787, 9.358, 19.166], [9.213, 4.027, 21.233], [0.464, 5.443, 21.715], [2.184, 9.105, 19.112], [3.951, 5.254, 19.579], [2.214, 1.305, 21.432], [9.102, 8.875, 19.17], [3.963, 9.318, 23.2], [0.377, 1.074, 17.787], [7.46, 4.07, 23.188], [3.886, 1.274, 17.938], [0.6, 6.432, 15.886], [9.215, 2.776, 22.817], [2.214, 9.279, 21.245], [3.961, 4.073, 23.186], [0.466, 10.691, 21.728], [7.545, 10.368, 19.607], [9.053, 3.053, 14.036], [0.602, 2.628, 19.085], [0.514, 6.466, 17.941], [5.662, 5.316, 17.62], [7.466, 5.443, 21.718], [0.464, 6.877, 23.246], [5.288, 2.757, 17.332], [3.965, 1.634, 23.245], [5.712, 4.033, 21.231], [5.712, 9.28, 21.245], [0.462, 5.13, 19.59], [4.182, 8.067, 18.997], [0.465, 1.633, 23.247], [0.467, 4.072, 23.186], [9.485, 4.814, 17.436], [2.215, 8.024, 22.824], [3.882, 2.662, 19.411], [7.47, 6.877, 23.249], [9.214, 1.3, 21.437], [5.717, 1.305, 21.435], [4.387, 7.166, 13.214], [2.672, 8.239, 14.66], [-0.255, 0.758, 15.648], [0.394, 10.455, 19.52], [9.216, 6.555, 21.431], [9.213, 9.276, 21.244], [3.964, 6.878, 23.244], [5.611, 3.905, 19.136], [7.463, 10.69, 21.73], [5.715, 2.781, 22.816], [2.49, 2.686, 17.148], [2.211, 3.869, 19.11], [7.559, 5.136, 19.522], [7.645, 10.652, 15.644], [2.215, 2.782, 22.814], [3.927, 10.51, 19.604], [2.213, 6.557, 21.43], [7.25, 2.995, 15.915], [2.261, 5.214, 17.655], [5.921, 4.368, 15.737], [7.465, 1.632, 23.25], [9.216, 8.023, 22.824], [0.465, 9.318, 23.2], [5.716, 8.026, 22.826], [7.119, 7.948, 18.801], [7.46, 9.317, 23.202], [2.141, 7.743, 17.635], [5.612, 10.688, 17.598], [9.244, 7.404, 17.764], [4.401, 6.852, 15.923], [9.313, 8.621, 15.19], [7.49, 5.788, 15.747], [7.665, 6.231, 17.771], [4.398, 0.889, 12.426], [6.197, 8.109, 14.781], [6.447, 9.973, 14.047], [6.462, 4.331, 13.715], [0.472, 7.946, 19.46], [9.696, 6.261, 13.835], [4.047, 3.677, 14.916], [10.374, 1.226, 13.584], [7.953, 7.195, 14.351], [0.799, 9.79, 13.889], [0.72, 7.8, 14.364], [10.044, 4.761, 15.224], [2.717, 10.366, 13.799], [7.231, 2.694, 19.081], [4.89, 3.159, 12.622]]}, "run_times": ["melt and quench of 2 cells with the learned potential PET-MAD, 64 runs (165 atoms): 1,986 to 4,777 s each on 4 vCPUs (AMD EPYC, Intel Xeon).", "r²SCAN relaxation, 128 runs (165 atoms): 116 to 967 s each on 16 vCPUs (AMD EPYC, Intel Xeon).", "HSE06 single point, 4 runs (165 atoms): 430 to 681 s each on 16 vCPUs (AMD EPYC)."]}